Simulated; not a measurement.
{"formula": "YScO3", "space_group": "P6_3cm", "property": "doping limits", "method": {"name": "r²SCAN supercells of the charged native defects, at one k-point, corrected for their size, and set against HSE06's band edges", "program": "VASP 6.6.1, with our DFT code for the band edges and the permittivity, and pydefect 0.10.1 for the correction", "known_error": "Where two crystals' limits differed by 0.75 eV or more, the one with the lower value had reached the higher measured carrier density in 26 of 26 p-type pairs, mostly against three oxides, and 36 of 47 n-type ones, and in wide gaps the limits can be too hopeful by 0.7 eV or more."}, "notes": ["The limits are from vacancies of Y, Sc and O; interstitial Y, Sc and O; the antisites O on Y, O on Sc, Y on O and Sc on O. Of the sites of O, only three were calculated. Net charges are in brackets, with any spin. With its electrons paired, each is taken at its usual charges, or, if it has none, at growing charges of both signs, up to one that is too great for it, and beyond 4 only as far as its ions' full charges lead. Unpaired electrons are tried where one of those states has a level for them. A listed state needn't be the defect's stable one anywhere in the gap, and at a high charge may include carriers that the host traps beside it. The supercell has 90 atoms, and its images lie 10.7 Å apart. There, at one mean-value k-point, away from Γ, VASP relaxed 115 defect structures with PBEsol, and then, with r²SCAN, each defect's best at each charge that it held. A relaxation stops, often at its first step in the second functional, once it is predicted to gain under 4 meV more in the first or 8 meV in the second, and that gain is counted. One that runs out of steps may have up to 50 meV left. The size correction (after Kumagai and Oba) uses a static permittivity of 13.2 to 19.0 by axis.", "A limit is the Fermi level at which the first of these native defects costs nothing, and says nothing of whether a dopant dissolves or is shallow.", "The remaining notes are on the crystal's structure and ground state.", "The gap in r²SCAN is typically 20 to 30% too narrow, by our tests."], "caution": "Some of these results are doubtful; see the notes after them.", "values": {"host_band_gap_eV": 4.88, "p_type_limit_above_valence_band_eV": 0.84, "n_type_limit_below_conduction_band_eV": -0.83, "growth_for_these_limits": "the best for each doping", "are_only_lower_bounds": true}, "structure": {"cell": {"a": 6.168, "c": 12.178}, "sites": [["Y", "2a", 0, 0, 0], ["Y", "4b", "1/3", "2/3", 0.0382], ["Sc", "6c", 0.3337, 0, 0.2726], ["O", "2a", 0, 0, 0.2979], ["O", "4b", "1/3", "2/3", 0.2532], ["O", "6c", 0.3081, 0, 0.105], ["O", "6c", 0.3588, 0, 0.4392]], "relaxed_in": "r²SCAN", "starting_structure": "a calculated one from the Materials Project"}, "ground_state": {"method": "r²SCAN", "program": "our DFT code", "energy_above_hull_meV_per_atom": 24, "magnetic_order": "none"}, "notes_on_the_results": {"notes": ["Aligned by the mean electrostatic potential, HSE06's valence-band top lies 0.72 eV below r²SCAN's, and its conduction-band bottom 0.50 eV above r²SCAN's, whose gap is 3.66 eV with the supercell's settings. The chemical potentials are bounded by the crystal's competing phases, calculated in our DFT code with r²SCAN at 0 K, and by O₂ at 1000 K and 1 bar, with free energies from CODATA and the NIST-JANAF tables. Any lower form of its own formula is ignored. These energies put the crystal 24 meV per atom above its competing phases of other formulas, which is within the functional's error, so it is taken as level with them, which narrows the chemical potentials' range or fixes them.", "p-type limit: 0.84 eV, counted from the valence-band top into the gap. With the Fermi level there, the O vacancy (2+) costs nothing. This is with chemical potentials, counted from the elements at 0 K, of −8.04 eV for Y, −7.99 eV for Sc and −1.10 eV for O, in equilibrium with O₂ gas at 1000 K and 1 bar, solid Sc₂O₃ from the Materials Project and solid Y₃ScO₆ (structure by analogy).", "In that growth, with the Fermi level at the valence-band top, the formation energies, in the order in which the donors would pin it, are −1.69 eV for the O vacancy (2+), −0.53 eV for interstitial Sc (3+), 0.11 eV for Sc on O (5+), 1.07 eV for Y on O (5+), 0.70 eV for interstitial Y (3+), 2.42 eV for Sc on O (4+, spin 1/2), 3.38 eV for Y on O (4+, spin 1/2), 3.06 eV for interstitial Sc (2+, spin 1/2), 5.55 eV for Sc on O (3+, spin 1), 4.23 eV for interstitial Y (2+, spin 1/2), 6.56 eV for Y on O (3+, spin 1), 5.96 eV for O on Y (2+, spin 1/2), 9.17 eV for Sc on O (2+, spin 1/2), 10.12 eV for Y on O (2+, spin 3/2), 5.18 eV for O on Sc (+, spin 1), 6.50 eV for O on Y (+, spin 1), 12.42 eV for Sc on O (+, spin 1) and 14.08 eV for Y on O (+, spin 1). Around the O vacancy (2+), its nearest Sc (at first 2.03 Å away) moves about 0.3 Å outwards, and its 3 nearest Y (at first 2.32 Å away) move about 0.2 Å outwards.", "n-type limit: −0.83 eV, counted from the conduction-band bottom into the gap, and so inside the band. Only with the Fermi level there would interstitial O (2−) cost nothing. In a gap this wide, the error in that edge leaves it open whether n-type doping is hindered. This is with chemical potentials, counted from the elements at 0 K, of −0.05 eV for Y, 0.00 eV for Sc and −6.43 eV for O, in equilibrium with elemental Sc, solid Sc₂O₃ from the Materials Project and solid Y₃ScO₆ (structure by analogy).", "In that growth, with the Fermi level at the conduction-band bottom, the formation energies, in the order in which the acceptors would pin it, are 1.67 eV for interstitial O (2−), 3.14 eV for the Sc vacancy (3−), 6.72 eV for O on Y (5−), 4.42 eV for the Y vacancy (3−), 9.41 eV for O on Y (4−, spin 1/2), 3.00 eV for Sc on O (−), 10.61 eV for O on Sc (3−), 11.48 eV for O on Y (3−), 7.86 eV for the Y vacancy (2−, spin 1/2), 4.64 eV for Y on O (−), 4.87 eV for interstitial O (−, spin 1/2), 13.22 eV for O on Sc (2−, spin 1/2), 14.55 eV for O on Y (2−, spin 1/2), 15.95 eV for O on Sc (−) and 17.41 eV for O on Y (−). For the Sc vacancy (2−) there is only a rough estimate from PBEsol, by which it would pin the Fermi level later. Interstitial O (2−) has 3 Sc at 1.95 Å and 2 O at 2.35 Å.", "HSE06 often falls short in a gap this wide. DD-RSH-CAM, a hybrid whose exact exchange follows the crystal's screening in r²SCAN, puts the band edges 6.4 eV apart, by our DFT code and without spin–orbit coupling. In oxides that is often 0.5 eV or more too wide. With its edges in place of HSE06's, the same defects would give a p-type limit of 1.77 eV and an n-type limit of −0.19 eV. In our tests on four oxides and nitrides, published n-type limits lay within about 0.2 eV of DD-RSH-CAM's, and three p-type ones between the two hybrids'.", "O on Y (3+), O on Sc (3+) and O on Sc (2+) are left out, since each doesn't hold that charge here, and takes electrons from the valence band or from distant atoms. O on Sc (5−), O on Sc (4−), Y on O (3−), Y on O (2−), Sc on O (3−) and Sc on O (2−) are left out, since each doesn't hold that charge here, and gives electrons to the conduction band or to distant atoms. Whether a defect holds a charge was tested only in PBEsol or r²SCAN, so a state that is left out might be held with the Fermi level between r²SCAN's band edge and HSE06's. The n-type limit lies beyond r²SCAN's own band edge, so such a state could pin the Fermi level sooner. One of the runs for O on Sc (2−, spin 1/2) gave no usable energy, so a cheaper form may have been missed. Far inside a band, a charge state that wasn't calculated can form first. So may one that the defect doesn't hold at the band's edge. Such a limit can therefore be too hopeful, by up to about 1 eV.", "A self-trapped electron in the perfect crystal, which isn't counted here, costs nothing with the Fermi level perhaps 0.29 eV below the conduction-band bottom, so by this method it pins the Fermi level there first.", "The remaining notes are on the crystal's structure and ground state.", "Another structure of this formula, one from the Materials Project in space group Pnma, lies 9 meV per atom below the crystal."]}, "run_times": {"this_property": ["Our DFT code, r²SCAN single point (30 atoms, 32 k-points): 16 s on 4 vCPUs (AMD EPYC).", "Our DFT code, HSE06 single point with band energies (30 atoms, 18 k-points, bands at 1 k-point): 80 s on 16 vCPUs (AMD EPYC).", "Our DFT code, r²SCAN single point with band energies (30 atoms, 75 k-points, bands at 4 k-points): 20 s on 4 vCPUs (AMD EPYC).", "Our DFT code, r²SCAN DFPT Γ-point phonons, permittivity and Born charges with their ground state (30 atoms, 32 k-points, further k-points of its own for the field's response): 98 s on 16 vCPUs (AMD EPYC).", "pydefect, finite-size charge corrections, 154 runs: 2 to 3 s each on 4 vCPUs, summing to 6.1 min.", "Our DFT code, r²SCAN DFPT permittivity and Born charges with their ground state (30 atoms, 32 k-points, further k-points of its own for the field's response): 19 s on 16 vCPUs (AMD EPYC).", "Our DFT code, RPA@r²SCAN dielectric matrix at one q-point with its ground state (30 atoms, 4 k-points, 1,674 empty bands, 150 eV screening cutoff): 69 s on 16 vCPUs (AMD EPYC).", "Our DFT code, DD-RSH-CAM single point (30 atoms, 18 k-points): 83 s on 16 vCPUs (AMD EPYC).", "Our DFT code, DD-RSH-CAM's screened stand-in single point with band energies (30 atoms, 18 k-points, bands at 1 k-point): 2.1 min on 16 vCPUs (AMD EPYC).", "Its runs, timed or not, include those on the perfect crystal, and any on an element, but not those behind its hull of competing phases."]}}